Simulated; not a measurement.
{"formula": "Cu2CdGeSeS3", "space_group": "Cm", "property": "second-order optical susceptibility", "method": {"name": "r²SCAN perturbation theory to third order, for the electrons at low frequency with the ions held", "program": "The DFT code, with our own scripts for the figures over directions", "known_error": "The error of these figures isn't known, since our tests against measurement counted no such run."}, "notes": ["The response has local fields but no excitons, and keeps r²SCAN's own gap, which is about 0.6 eV on its k-mesh, though a mesh can miss the band edges.", "Copper's filled 3d levels lie too high in r²SCAN, which often makes the gap far too narrow, so the electrons' response may be several times too large.", "The remaining notes are on the crystal's structure and ground state.", "r²SCAN puts Cu's and Ag's filled d levels too high, so such a compound's gap is typically 0.6 to 1.1 eV too narrow, and can close."], "caution": "Some of these results are doubtful; see the notes after them.", "structure": {"cell": {"a": 7.872, "b": 7.862, "c": 6.581, "beta": 126.17}, "sites": [["Cu", "4b", 0, 0.2353, 0], ["Cd", "2a", 0.4909, 0, 0.4775], ["Ge", "2a", 0.9838, 0, 0.4829], ["Se", "2a", 0.3571, 0, 0.762], ["S", "2a", 0.8914, 0, 0.7488], ["S", "4b", 0.3561, 0.2743, 0.2184]], "relaxed_in": "r²SCAN", "starting_structure": "a calculated one from the Open Quantum Materials Database"}, "values": {"powder_d_pm_per_V": null, "largest_d_with_pump_and_harmonic_polarised_alike_pm_per_V": null}, "ground_state": {"method": "r²SCAN", "program": "dft", "energy_above_hull_meV_per_atom": 14, "magnetic_order": "none"}, "notes_on_the_results": {"notes": ["This run failed a check, so its figures are only in these notes, as calculated, and aren't given as values. In r²SCAN the least direct gap is only 0.61 eV, under our limit of 0.7 eV, below which a response of third order depends strongly on the gap, and may not be converged.", "d = χ⁽²⁾/2 in pm/V, with x along a, y along b and z normal to both: d₃₁ = +99.9, d₃₂ = −60.9, d₁₁ = +19.8, d₁₂ = +7.18, d₁₃ = +6.07, d₃₃ = +4.76, and symmetry gives the rest.", "Kurtz and Perry's root mean square over orientations, as for a powder, is 71.8 pm/V. With the pump and its harmonic polarised alike, d reaches 132 pm/V, at θ = 55° from z and φ = 0° from x.", "The electrons' refractive index at low frequency is 2.912 for light polarised along b; 2.941 at θ = 80° from z and φ = 180° from x; 3.061 at θ = 10° from z and φ = 0° from x (x lies along a, and z is normal to a and b). Miller's ratio, the powder's d over the cube of the mean susceptibility of 7.83, is 0.149 pm/V. The run bounds its own numerical error at 0.19 pm/V in an entry of d."]}, "run_times": {"this_property": ["r²SCAN DFPT Raman tensors and χ⁽²⁾ with their ground state (8 atoms, 4×4×4 k-mesh, 448-point k-mesh for the density and further k-points of its own for the field's response): 13 min on 16 vCPUs (AMD EPYC)."]}}